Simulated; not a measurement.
{"formula": "Rb2SrCr2O8", "space_group": "R-3m", "property": "lattice thermal conductivity", "of": {"temperature_K": 300}, "method": {"name": "harmonic phonons by finite displacements in r²SCAN", "program": "Our DFT code for the forces and phonopy 4.13 for the interpolation, with our own scripts for the force constants and sums", "known_error": "In our tests of r²SCAN, 11 of 136 crystals with a measured structure had an imaginary mode, and in 7 crystals whose lowest mode was at 20i to 73i cm⁻¹, VASP's lay within 9 cm⁻¹ of it."}, "notes": ["Wavevectors q are in the reciprocal axes of the conventional cell.", "The remaining notes are on the crystal's structure and ground state.", "In a chromate or an alkali metal's vanadate, the gap in r²SCAN can be too wide, as four were by 15 to 23% in our tests."], "caution": "Some of these results are doubtful; see the notes after them.", "values": {"conductivity_W_per_m_K": null}, "structure": {"cell": {"a": 5.718, "c": 21.949}, "sites": [["Rb", "6c", 0, 0, 0.1984], ["Sr", "3a", 0, 0, 0], ["Cr", "6c", 0, 0, 0.3974], ["O", "6c", 0, 0, 0.3235], ["O", "18h", 0.1572, 0.8428, 0.5782]], "relaxed_in": "r²SCAN", "starting_structure": "a calculated one from the Materials Cloud three-dimensional crystals database, as copied in the data set Massive Atomic Diversity"}, "ground_state": {"method": "r²SCAN", "program": "our DFT code", "energy_above_hull_meV_per_atom": 0, "magnetic_order": "none"}, "notes_on_the_results": {"notes": ["No conductivity was calculated, since the Boltzmann equation needs every phonon to be real.", "There are imaginary modes at 4 of the 4 wavevectors that were calculated. The lowest calculated mode is 61i cm⁻¹ at q = (0, 0, 3/2). It has 54% of its kinetic energy on O and 44% on Sr, and moves the atoms mostly perpendicular to c. O moves furthest. So the crystal would distort at 0 K, unless zero-point motion prevents it. Heat can make such a structure stable, which harmonic phonons can't show."]}, "run_times": {"this_property": ["Our DFT code, r²SCAN single point (13 atoms, 128 k-points): 10 s on 4 vCPUs (AMD EPYC).", "Our DFT code, r²SCAN single point, 44 runs: from 10 s (13 atoms, 128 k-points) to 25 s (26 atoms, 64 k-points) on 16 vCPUs (AMD EPYC), summing to 14 min.", "Our DFT code, r²SCAN DFPT permittivity and Born charges with their ground state (13 atoms, 50 k-points, further k-points of its own for the field's response): 10 s on 16 vCPUs (AMD EPYC).", "phonopy, phonon spectrum and thermal properties from given force constants (13 atoms): 4 s on 4 vCPUs (AMD EPYC).", "phonopy, phonon density of states from given force constants (13 atoms): 3 s on 4 vCPUs (AMD EPYC).", "Together these used 3.7 vCPU-hours."]}}